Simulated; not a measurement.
{"formula": "Sr4CoRuO8", "space_group": "Cmmm", "property": "Mössbauer parameters", "of": {"nucleus": "99Ru"}, "method": {"name": "r²SCAN", "program": "dft", "known_error": "In our tests its isomer shifts missed 11 measured ones by 0.06 mm/s on average, of a range of 1.9."}, "notes": ["The parameters are for atoms at rest. Velocities are for the γ ray of 89.4 keV. They are calculated without the U, on the structure and in the magnetic order that r²SCAN+U gave. The coupling is eQVzz, for the excited level's tabulated quadrupole moment Q of +231 mb (Stone, IAEA, INDC(NDS)-0833, 2021).", "The hyperfine field rests on the calculated magnetic order, leaves out its orbital and dipolar parts, which can be as large, and isn't given as a value. In our tests on two oxides, with parallel spins, it was 0.9 and 2.9 times the measured one.", "The isomer shift is against Ru metal, from the density at the nucleus by a straight line that is fitted to the measured shifts of 11 sites. Four of those are complex ions, which we calculated in salts of our own choice. We haven't compared this nucleus's calculated couplings with measured ones.", "The gradients are those of the magnetic state, whose order, uneven filling of the orbitals or slight distortion can give a site a gradient or an asymmetry that the structure's symmetry forbids.", "The gradient at Ru depends on how its open d shell is filled, which spin–orbit coupling, left out here, can change. In our tests on four salts of Fe with nearly degenerate d orbitals, the splittings were mostly 1.6 to 3 times too large.", "The remaining notes are on the crystal's structure and ground state.", "r²SCAN+U can choose the wrong magnetic order, or give one to a crystal that really has none."], "caution": "The crystal's structure or ground state is in some doubt; see the notes after the results.", "values": {"sites": {"Ru": {"isomer_shift_mm_per_s": 0.05, "quadrupole_coupling_mm_per_s": 0.27, "Vzz_1e21_V_per_m2": 3.46, "asymmetry": 0.02, "Vzz_axis": "along b (towards a neighbouring O)", "contact_hyperfine_field_T": null}}}, "structure": {"cell": {"a": 5.569, "b": 12.38, "c": 5.567}, "sites": [["Sr", "4i", 0, 0.357, 0], ["Sr", "4j", 0, 0.1415, 0.5], ["Co", "2a", 0, 0, 0], ["Ru", "2c", 0.5, 0, 0.5], ["O", "4i", 0, 0.1567, 0], ["O", "4j", 0, 0.3391, 0.5], ["O", "8o", 0.2553, 0, 0.2553]], "relaxed_in": "r²SCAN+U (U = 2.3 eV on Co)", "starting_structure": "a guess, made by putting other elements into another crystal's structure, and relaxing or resizing it with learned potentials"}, "ground_state": {"method": "r²SCAN+U", "program": "dft", "energy_above_hull_meV_per_atom": 0, "magnetic_order": "antiferromagnetic", "kind_of_order_is_decided_in_this_method": false}, "notes_on_the_results": {"notes": ["At Ru the calculation gives a contact hyperfine field of size 37.1 T.", "By Löwdin's projections, Ru's d orbitals hold 6.01 electrons, and dxy + dx²−y² − (dxz + dyz)/2 − dz² is 0.00, with z along the axis of Vzz. These counts move charge from anions to cations, so they compare only between sites with like neighbours, and to about 0.03 electron. A positive imbalance makes Vzz more positive, but uneven p orbitals, which aren't counted, often outweigh it.", "The remaining notes are on the crystal's structure and ground state.", "The electrons with a U may settle in several states, and this is the lowest that a search found in this cell.", "The crystal has moments on Ru, which has no U, and in our tests on such compounds the gap in r²SCAN+U was typically a third of HSE06's.", "The ground state leaves out spin–orbit coupling, which is strong on Ru, and can change or remove the moments, and with them the order and any gap."]}, "run_times": {"this_property": ["r²SCAN single point (28 atoms, 24 k-points, spin-polarised): 90 s on 4 vCPUs (AMD EPYC).", "r²SCAN single point, 2 runs (28 atoms, 100 k-points, spin-polarised): 66 to 69 s each on 16 vCPUs (AMD EPYC).", "r²SCAN single point with electric field gradients (28 atoms, 100 k-points, spin-polarised): 67 s on 16 vCPUs (AMD EPYC).", "Together these used 60 vCPU-minutes."]}}